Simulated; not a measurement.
{"formula": "Li2MoO3(TeO3)", "space_group": "P2_1/c", "property": "an insulator's quasiparticle gap, as photoemission measures it", "method": {"name": "a repeat of G₀W₀, starting from the crystal as relaxed in r²SCAN", "program": "VASP 6.6.1", "settings": {"start": "r²SCAN"}, "as_run": ["G₀W₀ was repeated only on a coarser k-mesh and with the smaller bases, with no estimate of the repeat's own error. The corrections for finer meshes and for the largest basis are our DFT code's in both results, and are unchecked."], "by_quantity": ["band gap, least direct gap: G₀W₀ from r²SCAN"], "the_first_calculation_in_general": "One step of many-body perturbation theory corrects a starting functional's band edges for screened exchange and correlation. Excitons, phonons and spin–orbit coupling, which usually lower absorption edges, are left out. Started from r²SCAN it averaged 0.1 eV above 24 simple solids' measured gaps, and started from HSE06 0.3, scattering by 0.2. From r²SCAN, shallow filled d levels left gaps too narrow, by 1.4 eV in CuCl and 0.5 in ZnO, probably partly because our basis is incomplete. Our DFT code calculates the quasiparticle levels. Our own scripts extrapolate them in plane waves and k-points, interpolate the corrections onto the crystal's denser bands, and for heavy atoms may estimate spin–orbit coupling from its effect in r²SCAN."}, "caution": "Some of these results are doubtful; see the notes after them.", "values": {"band_gap_by_G₀W₀_from_r²SCAN_in_eV": 5.18, "least_direct_gap_by_G₀W₀_from_r²SCAN_in_eV": 5.28, "excess_of_the_least_direct_gap_over_the_band_gap_by_G₀W₀_from_r²SCAN_in_eV": 0.1}, "structure": {"cell": {"a": 5.378, "b": 13.071, "c": 8.437, "beta": 124.49}, "sites": [["Li", "4e", 0.0335, 0.0685, 0.2348], ["Li", "4e", 0.2606, 0.1458, 0.0169], ["Mo", "4e", 0.4736, 0.0892, 0.7545], ["Te", "4e", 0.1845, 0.7081, 0.9351], ["O", "4e", 0.1661, 0.055, 0.7675], ["O", "4e", 0.1943, 0.691, 0.71], ["O", "4e", 0.2179, 0.2495, 0.6908], ["O", "4e", 0.3025, 0.0209, 0.1627], ["O", "4e", 0.3107, 0.091, 0.5078], ["O", "4e", 0.3329, 0.6553, 0.4652]], "relaxed_in": "r²SCAN", "starting_structure": "a measured one from the Crystallography Open Database"}, "notes_on_the_results": {"notes": ["VASP repeated G₀W₀ from r²SCAN on the ground state's structure, with its own PAW files, on 2 k-points. A band edge lies off that mesh, so the two codes are taken to differ there as they do on it. VASP also repeated the runs that extrapolate the basis, up to a cutoff of 165 eV in the screening, on a coarse mesh. The corrections for finer meshes and higher cutoffs are our DFT code's.", "Band gap by G₀W₀: 5.18 eV with VASP's runs in place of those of our DFT code, against 5.21 from our DFT code alone. The least direct gap is 5.28 eV, against 5.30.", "G₀W₀ was repeated only on a coarser k-mesh and with the smaller bases, with no estimate of the repeat's own error. The corrections for finer meshes and for the largest basis are our DFT code's in both results, and are unchecked."]}, "run_times": {"this_calculation": ["VASP, G₀W₀@r²SCAN quasiparticle energies with their ground state, 2 runs (40 atoms, 2 k-points): 29 min (1,360 bands, 105 eV screening cutoff) and 33 min (1,264 bands, 100 eV screening cutoff) on 16 vCPUs (AMD EPYC).", "VASP, G₀W₀@r²SCAN quasiparticle energies with their ground state (40 atoms, 2 k-points, 2,520 bands, 165 eV screening cutoff): 33 min on 60 vCPUs (Intel Xeon).", "Together these used 50 vCPU-hours."]}}